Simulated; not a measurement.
{"formula": "CsAgLaBr6", "space_group": "C2", "property": "band gap", "method": {"name": "HSE06, without phonons or spin–orbit coupling", "program": "dft", "known_error": "We have no test on such magnets, and in our tests on 44 magnetic insulators of 3d metals HSE06 missed the measured gap by 0.7 eV on average."}, "notes": ["Whether the gap is direct is judged in the zone of the magnetic cell, which is twice as large as the crystal's primitive cell and folds its bands.", "The remaining notes are on the crystal's structure and ground state.", "r²SCAN+rVV10 can choose the wrong magnetic order, or give one to a crystal that really has none."], "caution": "The crystal's structure or ground state is in some doubt; see the notes after the results.", "structure": {"cell": {"a": 7.615, "b": 11.337, "c": 8.349, "beta": 97.64}, "sites": [["Cs", "2a", 0, 0, 0], ["Ag", "2b", 0, 0.2783, 0.5], ["La", "2b", 0, 0.6513, 0.5], ["Br", "4c", 0.154, 0.44, 0.6875], ["Br", "4c", 0.1866, 0.1194, 0.6717], ["Br", "4c", 0.2127, 0.773, 0.7581]], "relaxed_in": "r²SCAN+rVV10", "starting_structure": "a calculated one from the Alexandria database"}, "values": {"band_gap_eV": 1.26, "gap_type": "indirect", "least_direct_gap_eV": 1.32, "sizes_of_the_largest_moments_within_atomic_spheres_μB": {"Ag": 0.33, "Br": 0.14}}, "ground_state": {"method": "r²SCAN+rVV10", "program": "dft", "energy_above_hull_meV_per_atom": 131, "band_gap_eV": 0.51, "magnetic_order": "antiferromagnetic"}, "notes_on_the_results": {"notes": ["The remaining notes are on the crystal's structure and ground state.", "The crystal's relaxation moved far from the starting structure."]}, "run_times": {"this_property": ["HSE06 single point with band energies (18 atoms, 12 k-points, bands at 8 k-points, spin-polarised): 1.7 min on 32 vCPUs (Intel Xeon)."]}}